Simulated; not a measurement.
{"material": "amorphous SiO₂/largely crystalline HfO₂ with an oxide layer of 75% Li and 25% Ba", "family": "dipole layers between amorphous silica and largely crystalline hafnia", "design": {"dopant": "Li", "codopant": "Ba", "share": 25}, "added_cations_1e14_per_cm2": {"Ba": 1.81, "Li": 5.44}, "method": "Learned potentials made this structure. NEP89 quenched the two films, and PET-MAD relaxed them, and then, with every mass set to 25 u, melted the middle of the stack at 5000 K, held it at 3200 K for 4.5 ps, cooled it to 1400 K in 9 ps and then to 100 K, and relaxed it. r²SCAN at 500 eV (PAW, Γ point, dipole correction) then relaxed it for up to 12 steps, towards 0.12 eV/Å. Atoms tagged 0 stayed where the potentials put them, and those tagged 2 moved as one body. The undoped stacks' and crystalline oxides' values were calculated beforehand in the DFT code, with the same PAW files. A threshold shift is the vacuum step of a blank, which is the same stack with a layer of HfO₂, less this stack's.", "check_against_measurements": "This method missed its check: for six elements, differences between mean shifts were 0.32 V off, where 0.25 was allowed and predicting no change gives 0.44. That supports a large change's direction, and not its size. The other quantities are unchecked. No measured shift was compared for Ba. No measured shift was compared for Li.", "limits": "There is no silicon channel, gate metal or fixed charge, and the layer was put at the interface by hand. The potentials have no explicit long-range electrostatics. PET-MAD's energies favour large dipoles more than r²SCAN's do, so it probably exaggerates differences between layers. The slab's free faces can set its gap. The melt's height is fixed by an assumed volume for each oxide, which the added thickness mostly repeats.", "note": "This is one small glass. Its step scatters from glass to glass by 0.6 to 1.2 V, depending on the layer, so only the mean of many is a prediction. A state's shares are as the DFT code divides it among the atoms, and another division would give other shares.", "zero_of_the_shifts": "The blank only adds HfO₂ to HfO₂, which should shift nothing, yet its vacuum step lies 0.26 ± 0.05 V from that of the stack with no layer, for an unknown cause. So the zero of these shifts is unsure by about that much, and those from the blank were mostly more negative than the measured ones.", "threshold_shift_of_all_cells_V": {"mean": -1.077, "standard_error": 0.077, "cells": 126, "mean_from_the_stack_with_no_layer": -0.805}, "r2SCAN": {"vacuum_step_hafnia_less_silica_eV": -1.206, "slab_gap_eV": 3.117, "highest_filled_state_shares": {"O": 0.93, "Si": 0.04, "Hf": 0.01, "Li": 0.02, "Ba": 0.0}, "lowest_empty_state_shares": {"O": 0.39, "Si": 0.0, "Hf": 0.61, "Li": 0.0, "Ba": 0.0}, "threshold_shift_V": -0.421, "largest_force_left_eV_per_angstrom": 0.094, "dopants": {"Ba": {"effective_coordination_number": 6.14, "oxygen_bond_angstrom": 2.714, "share_of_its_oxygens_on_Si": 1.0, "share_of_its_oxygens_on_Hf": 0.21}, "Li": {"effective_coordination_number": 2.94, "oxygen_bond_angstrom": 1.941, "share_of_its_oxygens_on_Si": 0.88, "share_of_its_oxygens_on_Hf": 0.24}}, "Si_O_Si_bridges": 40, "oxygens_on_one_Si": 16, "O_O_bonds": 0}, "structure_from_the_learned_potentials": {"cell_angstrom": [10.5, 10.5, 28.0], "elements": "O O O Si O Si Si Si O O O O O O Si O Si Si O O O O O O Si O Si O O Si Si Si O Si O O O Si Si O O O O O O O O Si O O O Si O Si O O O O O O Si O Si O Si O Si O Si O Si O O O O O O O Hf O O O O O O Hf Hf Hf O Hf O Hf O O Hf O O O O O O O O O O Hf O O Hf O O O O Hf O Hf Hf O O O O Hf O Hf O O Hf O O O Hf Hf O O Hf Hf Hf Hf O Hf Hf O O Hf Li Li Li O Ba Li O O Li Li O O Ba", "tags": "1010001111111110011110001100010101011111001110111010111000000010011100001121121121221222111112221212112112221122111122222121122111112122222122211111111111111", "positions_angstrom": [[5.997, 10.283, 12.379], [4.009, 0.845, 5.829], [1.691, 4.969, 10.583], [4.506, 9.771, 5.944], [3.148, 3.468, 6.296], [2.521, 4.906, 6.893], [3.175, 4.959, 9.868], [9.169, 3.017, 9.367], [7.11, 2.233, 14.334], [6.911, 5.786, 10.513], [10.078, 4.859, 14.827], [10.042, 0.507, 15.372], [10.176, 4.423, 12.202], [5.917, 8.592, 14.283], [6.764, 4.183, 10.768], [4.399, 2.02, 8.189], [7.486, 9.611, 6.135], [4.86, 2.664, 9.558], [6.306, 1.977, 16.942], [5.265, 1.531, 10.627], [7.927, 0.717, 10.829], [7.993, 0.663, 5.994], [10.472, 0.589, 6.379], [8.596, 8.468, 5.721], [6.389, 0.385, 10.922], [5.902, 3.781, 12.019], [9.773, 7.464, 6.277], [3.448, 8.718, 5.233], [9.188, 4.302, 8.406], [5.922, 2.272, 15.35], [3.411, 1.947, 6.892], [6.418, 8.722, 12.789], [0.634, 7.739, 5.388], [0.826, 3.707, 11.315], [2.069, 1.305, 7.55], [3.402, 9.513, 17.041], [2.209, 7.736, 12.55], [9.54, 8.332, 12.077], [1.788, 9.178, 13.038], [1.54, 2.691, 12.266], [2.666, 6.396, 6.185], [0.243, 10.16, 8.774], [9.541, 8.463, 10.403], [3.585, 3.423, 10.217], [0.132, 9.458, 12.592], [9.349, 5.873, 6.204], [5.9, 9.792, 9.84], [0.261, 9.544, 15.458], [1.556, 7.893, 9.809], [8.902, 1.745, 8.272], [6.034, 3.717, 9.332], [9.834, 4.478, 6.918], [4.159, 6.054, 10.536], [9.487, 5.414, 13.34], [0.103, 2.836, 10.092], [1.863, 9.152, 7.073], [10.144, 7.732, 7.854], [6.03, 9.548, 5.363], [9.42, 3.087, 6.113], [0.948, 4.583, 7.067], [9.185, 1.55, 6.672], [3.348, 5.159, 8.25], [5.643, 6.763, 10.401], [7.209, 9.273, 7.698], [2.166, 7.961, 5.959], [8.179, 3.371, 10.587], [0.224, 8.473, 9.229], [7.939, 5.314, 13.368], [1.078, 0.036, 7.434], [4.611, 9.432, 7.542], [5.838, 8.989, 8.496], [5.655, 7.423, 8.885], [4.778, 1.073, 15.245], [5.915, 9.48, 17.139], [1.686, 4.34, 22.715], [8.79, 2.909, 17.465], [8.718, 5.799, 17.446], [4.125, 0.831, 22.765], [9.825, 1.013, 17.427], [0.701, 6.175, 17.076], [1.721, 2.594, 20.758], [5.241, 3.782, 15.409], [1.685, 0.84, 22.711], [6.938, 7.835, 22.716], [0.576, 0.855, 19.042], [5.563, 4.334, 21.242], [0.314, 4.337, 21.239], [8.231, 6.084, 22.339], [0.622, 4.363, 19.024], [7.213, 2.429, 18.661], [9.835, 8.214, 15.453], [1.971, 6.056, 18.635], [3.204, 4.424, 18.857], [4.128, 4.333, 22.766], [5.562, 0.833, 21.243], [9.375, 0.836, 22.767], [3.115, 7.825, 18.916], [1.723, 9.585, 20.757], [1.643, 9.376, 14.675], [9.378, 4.335, 22.765], [2.916, 10.237, 12.626], [0.563, 7.859, 19.08], [9.694, 2.588, 20.949], [8.649, 9.676, 17.218], [0.677, 9.576, 17.101], [8.229, 9.583, 22.341], [9.699, 9.588, 20.952], [4.446, 2.583, 20.952], [7.261, 9.614, 18.659], [3.69, 2.623, 17.276], [6.973, 6.086, 20.756], [9.697, 6.086, 20.946], [3.407, 6.131, 16.992], [4.591, 4.51, 17.231], [5.894, 6.248, 17.096], [10.152, 4.435, 16.769], [8.228, 2.585, 22.342], [4.447, 9.582, 20.949], [6.974, 9.58, 20.758], [6.937, 4.337, 22.712], [1.687, 7.834, 22.709], [4.538, 0.712, 17.347], [1.724, 6.082, 20.753], [9.78, 7.726, 17.436], [0.79, 2.647, 17.013], [4.448, 6.083, 20.949], [0.312, 0.839, 21.242], [5.79, 7.822, 19.122], [3.074, 0.793, 18.835], [6.116, 4.279, 18.857], [2.001, 9.576, 18.645], [2.064, 2.663, 18.611], [9.379, 7.833, 22.762], [8.388, 0.857, 18.976], [0.314, 7.834, 21.237], [5.566, 7.832, 21.242], [2.978, 6.082, 22.338], [2.977, 2.585, 22.34], [4.127, 7.832, 22.766], [7.139, 6.194, 18.631], [2.979, 9.582, 22.34], [6.971, 2.584, 20.759], [6.934, 0.834, 22.712], [4.54, 7.845, 17.474], [3.043, 8.315, 11.002], [1.242, 6.701, 11.44], [7.124, 9.2, 15.585], [10.003, 6.869, 12.629], [3.826, 2.16, 12.824], [8.904, 0.018, 9.468], [5.806, 0.824, 19.09], [5.68, 7.793, 11.649], [4.35, 9.84, 14.153], [6.565, 4.261, 13.692], [8.302, 7.842, 18.886], [8.049, 8.676, 12.593], [9.194, 1.713, 13.003]]}, "structure_after_r2SCAN": {"cell_angstrom": [10.5, 10.5, 28.0], "elements": "O O O Si O Si Si Si O O O O O O Si O Si Si O O O O O O Si O Si O O Si Si Si O Si O O O Si Si O O O O O O O O Si O O O Si O Si O O O O O O Si O Si O Si O Si O Si O Si O O O O O O O Hf O O O O O O Hf Hf Hf O Hf O Hf O O Hf O O O O O O O O O O Hf O O Hf O O O O Hf O Hf Hf O O O O Hf O Hf O O Hf O O O Hf Hf O O Hf Hf Hf Hf O Hf Hf O O Hf Li Li Li O Ba Li O O Li Li O O Ba", "tags": "1010001111111110011110001100010101011111001110111010111000000010011100001121121121221222111112221212112112221122111122222121122111112122222122211111111111111", "positions_angstrom": [[6.074, 10.159, 12.377], [4.009, 0.845, 5.829], [1.768, 5.074, 10.56], [4.506, 9.771, 5.944], [3.148, 3.468, 6.296], [2.521, 4.906, 6.893], [3.251, 4.983, 9.862], [9.209, 3.006, 9.342], [7.549, 2.441, 14.087], [7.052, 5.725, 10.299], [10.315, 4.988, 14.579], [10.427, 0.651, 15.082], [10.052, 4.64, 11.954], [6.145, 8.528, 14.297], [6.834, 4.155, 10.673], [4.399, 2.02, 8.189], [7.486, 9.611, 6.135], [4.867, 2.617, 9.58], [6.641, 2.222, 16.635], [5.283, 1.558, 10.726], [7.896, 0.619, 10.736], [7.993, 0.663, 5.994], [10.472, 0.589, 6.379], [8.596, 8.468, 5.721], [6.361, 0.34, 10.929], [6.001, 3.952, 11.988], [9.773, 7.464, 6.277], [3.448, 8.718, 5.233], [9.188, 4.302, 8.406], [6.306, 2.476, 15.026], [3.411, 1.947, 6.892], [6.657, 8.639, 12.799], [0.634, 7.739, 5.388], [0.796, 3.886, 11.25], [2.069, 1.305, 7.55], [3.768, 9.729, 16.689], [2.616, 8.08, 12.195], [9.754, 8.46, 12.036], [2.09, 9.449, 12.775], [1.446, 2.948, 12.323], [2.666, 6.396, 6.185], [0.243, 10.16, 8.774], [9.599, 8.493, 10.378], [3.618, 3.438, 10.226], [0.379, 9.615, 12.4], [9.349, 5.873, 6.204], [5.75, 9.804, 9.836], [0.601, 9.672, 15.186], [1.613, 7.896, 9.673], [8.902, 1.745, 8.272], [6.062, 3.633, 9.296], [9.834, 4.478, 6.918], [4.289, 6.029, 10.53], [9.615, 5.641, 13.208], [0.165, 2.903, 10.05], [1.863, 9.152, 7.073], [10.144, 7.732, 7.854], [6.03, 9.548, 5.363], [9.42, 3.087, 6.113], [0.948, 4.583, 7.067], [9.185, 1.55, 6.672], [3.348, 5.159, 8.25], [5.787, 6.713, 10.37], [7.209, 9.273, 7.698], [2.166, 7.961, 5.959], [8.201, 3.265, 10.56], [0.25, 8.482, 9.187], [8.083, 5.843, 13.374], [1.078, 0.036, 7.434], [4.611, 9.432, 7.542], [5.838, 8.989, 8.496], [5.655, 7.423, 8.885], [5.169, 1.274, 14.917], [6.29, 9.705, 16.816], [2.07, 4.529, 22.379], [9.157, 3.083, 17.164], [9.098, 5.947, 17.211], [4.509, 1.02, 22.429], [10.188, 1.187, 17.124], [1.071, 6.342, 16.754], [2.106, 2.782, 20.422], [5.581, 3.968, 15.072], [2.069, 1.029, 22.375], [7.322, 8.024, 22.38], [0.957, 1.038, 18.715], [5.947, 4.523, 20.906], [0.699, 4.526, 20.903], [8.615, 6.272, 22.003], [0.999, 4.537, 18.69], [7.579, 2.621, 18.341], [10.139, 8.369, 15.185], [2.373, 6.251, 18.284], [3.583, 4.608, 18.525], [4.512, 4.522, 22.43], [5.947, 1.021, 20.906], [9.76, 1.025, 22.431], [3.512, 8.01, 18.515], [2.108, 9.774, 20.421], [1.976, 9.434, 14.423], [9.763, 4.524, 22.429], [3.033, 10.69, 12.452], [0.957, 8.027, 18.766], [10.078, 2.777, 20.613], [9.003, 9.863, 16.902], [1.029, 9.715, 16.815], [8.613, 9.772, 22.005], [10.083, 9.777, 20.616], [4.83, 2.772, 20.616], [7.622, 9.807, 18.331], [4.015, 2.812, 16.918], [7.357, 6.274, 20.42], [10.081, 6.274, 20.61], [3.781, 6.297, 16.632], [4.964, 4.694, 16.904], [6.272, 6.415, 16.753], [10.504, 4.585, 16.505], [8.612, 2.774, 22.006], [4.832, 9.771, 20.613], [7.358, 9.768, 20.422], [7.322, 4.526, 22.376], [2.071, 8.023, 22.373], [4.908, 0.914, 17.018], [2.108, 6.271, 20.417], [10.149, 7.864, 17.158], [1.154, 2.805, 16.684], [4.832, 6.272, 20.613], [0.696, 1.028, 20.906], [6.146, 8.018, 18.758], [3.458, 0.983, 18.513], [6.475, 4.471, 18.551], [2.4, 9.754, 18.306], [2.434, 2.839, 18.272], [9.763, 8.022, 22.426], [8.755, 1.046, 18.657], [0.699, 8.023, 20.901], [5.95, 8.021, 20.906], [3.363, 6.271, 22.002], [3.362, 2.773, 22.004], [4.512, 8.021, 22.43], [7.482, 6.386, 18.306], [3.363, 9.77, 22.004], [7.355, 2.772, 20.423], [7.319, 1.023, 22.376], [4.934, 8.043, 17.036], [3.154, 8.475, 10.507], [1.505, 6.881, 11.397], [7.57, 9.279, 15.348], [10.332, 7.037, 12.564], [3.792, 2.586, 12.896], [8.851, -0.066, 9.386], [6.179, 1.028, 18.762], [6.023, 7.686, 11.632], [4.714, 10.137, 13.81], [6.775, 4.646, 13.55], [8.661, 8.029, 18.563], [8.301, 8.821, 12.663], [9.489, 1.654, 12.745]]}, "run_times": ["melt and quench of 2 cells with the learned potential PET-MAD, 64 runs (157 atoms): 1,957 to 4,808 s each on 4 vCPUs (AMD EPYC, Intel Xeon).", "r²SCAN relaxation, 126 runs (157 atoms): 85 to 944 s each on 16 vCPUs (AMD EPYC, Intel Xeon).", "HSE06 single point, 4 runs (157 atoms): 383 to 562 s each on 16 vCPUs (AMD EPYC)."]}